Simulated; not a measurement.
{"formula": "Na2Mn2Cl3F3", "space_group": "R32", "property": "Bader charges", "method": {"name": "r²SCAN+U (U = 1.7 eV on Mn), with Bader's analysis of the density", "program": "our DFT code", "known_error": "In our tests on over 100 crystals, our DFT code's and VASP's mean charges of an element differed by 0.01 e in the median, and by about 0.3 e at most, in perchlorates, where our DFT code's match a calculation with all the electrons."}, "notes": ["A Bader charge is not an oxidation state: in a salt it's usually smaller, and in an alloy it also counts how the atoms share the space.", "Our own script averages the atoms' charges, and gives any maximum of the density on a bond between two like atoms of a non-metal or metalloid to those atoms.", "The remaining notes are on the crystal's structure and ground state.", "In our tests on five chlorides and bromides, the gap in r²SCAN with a U was up to 1.5 eV too narrow. We have tested no fluoride, whose gap may be several eV too narrow.", "r²SCAN+U can choose the wrong magnetic order, or give one to a crystal that really has none."], "values": {"mean_charges_e": {"Na": 0.91, "Mn": 1.54, "Cl": -0.78, "F": -0.86}, "mean_basin_volumes_Å3": {"Na": 10.0, "Mn": 10.5, "Cl": 30.0, "F": 16.7}}, "structure": {"cell": {"a": 6.227, "c": 16.178}, "sites": [["Na", "6c", 0, 0, 0.1366], ["Mn", "6c", 0, 0, 0.4095], ["Cl", "9d", 0.3161, 0, 0], ["F", "9e", 0.7422, 0, 0.5]], "relaxed_in": "r²SCAN+U (U = 1.7 eV on Mn)", "starting_structure": "a calculated one, made by putting other elements into a structure from the Materials Project or the Crystallography Open Database and relaxing it with the learned potential PET-OMat"}, "ground_state": {"method": "r²SCAN+U", "program": "our DFT code", "energy_above_hull_meV_per_atom": 41, "magnetic_order": "antiferromagnetic"}, "run_times": {"this_property": ["Our DFT code, r²SCAN+U single point with Bader charges (10 atoms, 6×6×6 k-mesh, spin-polarised): 63 s on 4 vCPUs (Intel Xeon)."]}}